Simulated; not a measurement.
{"formula": "Ni4Pt", "space_group": "Imma", "property": "relaxed structure and formation energy", "method": {"name": "r²SCAN", "program": "dft", "known_error": "On magnetic metals in our tests, it missed measured formation enthalpies by 0.08 eV per atom and volumes by 2% on average. Its competing phases and elements may have used any of our builds. Put on one zero, their energies agreed within 0.13 meV per atom in nine of ten, but about one magnetic run in fifty ended in another state."}, "notes": ["A learned potential took the relaxation's first steps, and DFT finished it. No distortion of lower symmetry was looked for, except any that an order of spins or orbitals brings, so the crystal may be unstable against one.", "The values with spin–orbit coupling rest on a further run, with no atom moved and the spins started along c. All the others leave it out.", "The hull is built from a list of measured and predicted phases of these elements, in the same method. Most of those were relaxed by a learned potential and then loosely by DFT, which in a few left the potential's cell as it was.", "In our tests the cohesive energies of 22 transition metals missed by 0.4 eV per atom on average, and a compound carries its elements' errors in proportion.", "The states at the Fermi level are averaged over about 0.1 eV.", "A label such as Ni1 counts that element's sites, in the structure's order.", "The formation energy is relative to ferromagnetic fcc Ni and fcc Pt.", "r²SCAN can give a metal moments that are too large, or that the real one lacks, and can choose the wrong order."], "structure": {"cell": {"a": 3.865, "b": 5.01, "c": 12.053}, "sites": [["Ni", "4a", 0, 0, 0], ["Ni", "4e", 0, 0.25, 0.3895], ["Ni", "8h", 0, 0.0092, 0.1974], ["Pt", "4e", 0, 0.25, 0.6031]], "relaxed_in": "r²SCAN", "before_relaxation": {"source": "a calculated one from the Alexandria database", "space_group": "Imma", "cell": {"a": 3.907, "b": 5.059, "c": 12.183}, "sites": [["Ni", "4a", 0, 0, 0], ["Ni", "4e", 0, 0.25, 0.3897], ["Ni", "8h", 0, 0.0082, 0.1972], ["Pt", "4e", 0, 0.25, 0.6037]]}}, "values": {"formation_energy_eV_per_atom": 0.001, "energy_above_hull_meV_per_atom": 73, "cohesive_energy_eV_per_atom": 4.86, "band_gap_eV": 0.0, "states_at_fermi_level_per_eV_per_atom": 1.13, "unenhanced_sommerfeld_coefficient_mJ_per_K2_per_mol_of_atoms": 2.65, "density_g_per_cm3": 12.23, "volume_Å3_per_atom": 11.67, "magnetic_order": "ferromagnetic", "kind_of_order_is_decided_in_this_method": true, "net_moment_μB_per_formula_unit": 3.46, "formation_energy_with_spin_orbit_eV_per_atom": 0.003, "band_gap_with_spin_orbit_eV": 0.0, "states_at_fermi_level_with_spin_orbit_per_eV_per_atom": 1.14, "dimensions_of_bonding": 3, "is_polar": false, "nearest_neighbours_Å": {"Ni–Ni": 2.31, "Ni–Pt": 2.51}, "neighbours": {"Ni1": "8 Ni (2 at 2.38, 2 at 2.51 and 4 at 2.66 Å) and 4 Pt at 2.62 Å [cuboctahedron]", "Ni2": "3 Pt (2 at 2.51 and 1 at 2.58 Å) and 10 Ni (4 at 2.51, 2 at 2.61 and 4 at 2.66 Å)", "Ni3": "8 Ni at 2.31 to 2.61 Å and 3 Pt (2 at 2.59 and 1 at 2.73 Å)", "Pt": "13 Ni at 2.51 to 2.73 Å"}, "shortest_distances_of_other_pairs_Å": {"Pt–Pt": 3.53}, "lowest_mixture_of_other_formulas": [{"formula": "Ni3Pt", "space_group": "Pm-3m", "share_of_atoms": 0.8, "formation_energy_eV_per_atom": -0.09, "structure_is_from": "the Materials Project"}, {"formula": "Ni", "share_of_atoms": 0.2}], "energy_above_that_mixture_meV_per_atom": 73}, "notes_on_the_results": {"notes": ["Another structure of this formula, one from Alexandria in space group I4/m, lies 68 meV per atom below the crystal. That structure has a formation energy of −0.066 eV per atom and 11.6 Å³ per atom, and is listed with 5 atoms in its primitive cell. On its own mesh of k-points, that structure's gap is zero in r²SCAN."]}, "run_times": {"relaxation_and_ground_state": ["The learned potential PET-OMat, first guess at the structure, which DFT may not use (10 atoms): 15 s on 4 vCPUs (AMD EPYC).", "r²SCAN single point, 27 runs: from 10 s (10 atoms, 384 k-points, light settings) to 3.5 min (20 atoms, 240 k-points, spin-polarised, light settings) on 4 vCPUs, summing to 29 min.", "r²SCAN single point (10 atoms, 800 k-points, spin-polarised): 35 s on 16 vCPUs (Intel Xeon).", "r²SCAN single point (20 atoms, 378 k-points, spin-polarised): 4 s on one H100 GPU.", "r²SCAN relaxation (10 atoms, 320 k-points, spin-polarised, 5 steps): 1.9 min on 4 vCPUs (Intel Xeon Platinum 8259CL).", "r²SCAN relaxation, 2 runs (20 atoms, spin-polarised): 18 s (168 k-points, 5 steps) and 27 s (378 k-points, 4 steps) on 16 vCPUs (AMD EPYC).", "r²SCAN single point, 2 runs (10 atoms, 384 k-points, spin-polarised, light settings): 96 s to 5.0 min each on 16 vCPUs.", "r²SCAN single point with band energies (10 atoms, 800 k-points, bands at 306 k-points, spin-polarised): 2.2 min on 4 vCPUs (Intel Xeon 6975P-C).", "r²SCAN single point with density of states (10 atoms, 243 k-points, 1,944-point k-mesh for the density of states, spin-polarised): 67 s on 4 vCPUs (AMD EPYC).", "r²SCAN+SOC single point with density of states (10 atoms, 243 k-points, 1,944-point k-mesh for the density of states): 54 s on 16 vCPUs (AMD EPYC).", "Together these used 4.6 vCPU-hours and 4 s of an H100."]}}